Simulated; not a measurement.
{"formula": "Cu6SnWSe8", "space_group": "F-43m", "property": "surface energy and band edges", "of": {"face": "(3 1 1)", "terminations": ["3 Se (out of 4 Se), with Cu3Sn at 0.41 Å beneath it as cut", "Se (out of 4 Se), with 3 Cu at 1.23 Å beneath it as cut"]}, "method": {"name": "r²SCAN on a slab", "program": "dft"}, "notes": ["The cut shares one plane's atoms unevenly between the two sides, and a face that ends in a whole plane can have very different values.", "The cut breaks 7.6 Cu–Se (2.41 to 2.43 Å) and 0.9 Sn–Se (2.57 Å) bonds per nm², besides 1.9 Cu–W (2.79 Å) contacts, for the two new faces together.", "The slab's two sides differ, so its energy and stress are their means, and any pair of numbers is in the order of the terminations.", "The slab is bare and stoichiometric. A learned potential (PET-OMat) chose its cut.", "The values leave out spin–orbit coupling.", "The remaining notes are on the crystal's structure and ground state.", "r²SCAN puts Cu's and Ag's filled d levels too high, so such a compound's gap is typically 0.6 to 1.1 eV too narrow, and can close."], "caution": "Some of these results are doubtful; see the notes after them.", "values": {"mean_surface_energy_J_per_m2": null, "ionisation_energy_eV": null, "electron_affinity_eV": null}, "structure": {"cell": {"a": 11.293}, "sites": [["Cu", "24f", 0.2468, 0, 0], ["Sn", "4c", 0.25, 0.25, 0.25], ["W", "4a", 0, 0, 0], ["Se", "16e", 0.3816, 0.3816, 0.3816], ["Se", "16e", 0.8775, 0.8775, 0.8775]], "relaxed_in": "r²SCAN", "starting_structure": "a calculated one from the Open Quantum Materials Database", "slab": {"atoms": 96, "thickness_A": 20.4, "surface_cell": {"a": 7.99, "b": 13.83, "gamma": 106.8}}}, "ground_state": {"method": "r²SCAN", "program": "dft", "energy_above_hull_meV_per_atom": 0, "magnetic_order": "none"}, "notes_on_the_results": {"notes": ["As cut, the slab seems to have an electric field inside, from a polar cut or from charge that passes between its sides, and it wasn't relaxed. Another termination of this face needn't have one. Such a field tilts a slab's levels, and makes its energy depend on its thickness. So its figures are unreliable, and none is given as a value.", "The remaining notes are on the crystal's structure and ground state.", "The ground state's band edges weren't searched for again with spin–orbit coupling, so its gap with that may be too wide."], "on_the_method": {"known_error": "None applies, since it gives no value."}}, "run_times": {"this_property": ["The learned potential PET-OMat, first guess at the structure, which DFT may not use (16 atoms): 11 s on 4 vCPUs (AMD EPYC).", "The learned potential PET-OMat, screening and relaxations of candidate slabs, 5 runs (at most 128 atoms): from 88 s (1 face) to 4.2 min (7 faces) on 16 vCPUs, summing to 12 min.", "r²SCAN relaxation in a fixed cell, 5 runs (cell with vacuum): from 34 s (48 atoms, 6 k-points, 6 steps) to 5.2 min (64 atoms, 15 k-points, 5 steps) on 16 vCPUs, summing to 17 min.", "r²SCAN single point, 21 runs: from 14 s (16 atoms, 104 k-points) to 14 min (96 atoms, 28 k-points, cell with vacuum) on 16 vCPUs, summing to 77 min.", "r²SCAN single point, 4 runs (16 atoms): from 52 s (96 k-points) to 4.5 min (490 k-points) on 4 vCPUs (Intel Xeon), summing to 9.2 min.", "r²SCAN single point with band energies (80 atoms, 12 k-points, bands at 14 k-points, cell with vacuum): 2.1 min on 16 vCPUs (AMD EPYC).", "r²SCAN single point with band energies (16 atoms, 4×4×4 k-mesh, bands at 1 k-point): 17 s on 4 vCPUs (Intel Xeon).", "HSE06 single point (16 atoms, 4×4×4 k-mesh): 47 s on 16 vCPUs (AMD EPYC).", "HSE06 single point, 2 runs (6 k-points, cell with vacuum): 7.3 min (48 atoms) and 20 min (64 atoms) on 16 vCPUs (Intel Xeon).", "Together these used 37 vCPU-hours.", "These runs were for 6 cuts of its faces together."]}}